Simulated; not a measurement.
{"formula": "Ba2Au5Si2", "space_group": "P4/mmm", "property": "optical response and colour of a metal", "method": {"name": "r²SCAN", "program": "dft", "known_error": "In our tests on 21 metals, its reflectance near 633 nm missed the measured one by 4 percentage points in the median, but by 19 to 28 in copper, TiN and AuAl₂, and in an earlier test by 38 in VN."}, "notes": ["The spectrum is that of independent particles, without local fields or spin–orbit coupling. The free electrons' damping isn't calculated, but taken as 0.1 eV. The transitions between bands are smeared by 0.1 eV, and their lifetimes, which would smooth peaks and dips, are left out.", "r²SCAN puts the filled d bands of Au too high, so any transitions from them begin too low, in a true metal by some tenths of an eV.", "The lowest plasmon is taken as the first energy at which ε₁ rises through zero with an ε₂ under 2, or under 5 if that zero is sharp. The strongest peak of energy loss can lie far higher. Over 8 eV ε₁ often grazes zero, so the plasmon can be many eV wide, and another zero could have counted. Its energy hasn't been tested against measurement."], "structure": {"cell": {"a": 4.81, "c": 10.307}, "sites": [["Ba", "1a", 0, 0, 0], ["Ba", "1b", 0, 0, 0.5], ["Au", "1c", 0.5, 0.5, 0], ["Au", "4i", 0, 0.5, 0.274], ["Si", "2h", 0.5, 0.5, 0.2354]], "relaxed_in": "r²SCAN", "starting_structure": "a calculated one from the Alexandria database"}, "values": {"unscreened_plasma_energy_of_free_electrons_eV": 3.84, "least_unscreened_plasma_energy_over_polarisations_eV": 2.57, "polarisation_of_plasmon_and_onset": "across c", "lowest_plasmon_eV": 10.83, "interband_onset_eV": null, "reflectance_percent": {"450 nm": 35, "550 nm": 47, "633 nm": 51, "650 nm": 52}, "permittivity_at_633_nm": {"ε1": -2.2, "ε2": 9.8}, "dip_in_reflectance": {"wavelength_nm": 450, "reflectance_percent": 35}, "interband_ε2": {"0.5 eV": 28, "0.75 eV": 21, "1 eV": 16, "1.25 eV": 20, "1.5 eV": 18, "2 eV": 9.1, "3 eV": 9.5, "5 eV": 5.4}, "plasmonic_quality_−ε1/ε2_at_633_nm": 0.22, "colour_CIELAB": {"L*": 74, "a*": 1, "b*": 12, "C*": 12}, "sunlight_absorbed_by_an_opaque_piece_percent": 50, "daylight_through_a_10_nm_film_percent": 40, "width_of_hyperbolic_range_eV": 0.0, "absorption_of_a_small_sphere_in_water_um2_per_um3": {"400 to 700 nm": 21, "700 to 1350 nm": 6.6}, "mean_interband_ε2_from_800_to_2500_nm": 20}, "ground_state": {"method": "r²SCAN", "program": "dft", "energy_above_hull_meV_per_atom": 67, "magnetic_order": "none"}, "notes_on_the_results": {"notes": ["A reflectance is a flat surface's at normal incidence, and the colour is that of its mirror reflection in daylight. They and ε are means over polarisations. The film is free-standing, and the sunlight is AM1.5G. The sphere is far smaller than the wavelength, and a value for a range is a mean over photon energy. The dip is the lowest clear local minimum from 390 to 750 nm, and its place is only rough.", "The crystal is so anisotropic that the film is calculated from the whole tensor of ε, and not from its mean. The film's value is the daylight that passes through flat grains which are much wider than the wavelength, averaged over all their orientations, for unpolarised light that falls face on. A single crystal 10 nm thick would pass 37 to 43%, depending on its orientation. A film whose grains are far smaller than its thickness would pass 41%, by Bruggeman's effective medium. We haven't tested either model of the grains against a measured film, and grains of a size between them can give a value outside both.", "The free electrons' plasma energy is 3.84 eV (4.3 across c and 2.6 along c). The plasmon is given for light polarised across c, where the crystal conducts best. That polarisation's ε₁ first rises through zero at 1.11 eV, but with an ε₂ of 18 that is too damped to count as a plasmon. The lowest zero that is sharp, or has little loss, is the plasmon at 10.83 eV.", "Up to 8 eV, the mean ε₂ of the transitions between bands has local peaks of 31 at 0.4 eV, 22 at 1.4 eV and 12 at 3.3 eV. For light polarised across c, the ε₂ of the transitions between bands is already over 1 at 0.3 eV, the lowest energy that is looked at, so no onset is given. A clear window, in which it stays under 1 just above the plasmon, is looked for only where the plasmon lies under 5 eV.", "At 633 nm, by axis, ε is −7.9 + 12i across c and 9.2 + 5.4i along c. Depending on the polarisation, it reflects 62% across c and 30% along c, a contrast of 32 points.", "Between 0.5 and 5 eV, a small sphere of it in water absorbs with its most prominent peak at 4.72 eV, where its cross-section for each volume is 75 μm² per μm³ and ε is −0.89 + 4.4i for the polarisation that absorbs most. The sphere's plasmon needs ε₁ near −3.5 and a small ε₂.", "From 1.33 eV to 2.67 eV, ε₁ is negative for one polarisation and positive for another, and that is the widest of several such stretches. But to count as hyperbolic it has to be larger in size than ε₂ in both, and no such range is 0.05 eV wide. Within that stretch it comes nearest at 1.96 eV, where ε is −7.9 + 12i across c and 9.2 + 5.4i along c."]}, "run_times": {"this_property": ["r²SCAN single point with independent-particle optics (9 atoms, 294 k-points, 147-point k-mesh for the optics, 139 bands, k·p interpolation between the k-points): 52 s on 4 vCPUs (AMD EPYC)."]}}